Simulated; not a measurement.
{"formula": "C6H5AlO6P2", "space_group": "P2_1/c", "property": "electric field gradients and quadrupole couplings", "method": {"name": "r²SCAN+rVV10", "program": "dft", "known_error": "In our tests on 74 crystals, 83 quadrupole couplings of various elements lay typically 10% from the measured ones, and within 25% four times in five, though small ones can be far off."}, "notes": ["The gradients are for atoms at rest. Vzz is the tensor's principal value of largest size. A coupling is the size of eQVzz/h, for the isotope's tabulated quadrupole moment Q (Stone, IAEA, INDC(NDS)-0833, 2021). A site's number counts its element's sites in the structure's order.", "Our tests had no ²H. Where water or a CH₃, NH₃ or NH₄ group turns, a measured coupling is an average, and can be far smaller.", "The remaining notes are on the crystal's structure and ground state.", "The gap in r²SCAN+rVV10 is typically 20 to 30% too narrow, by our tests."], "caution": "Some of these results are doubtful; see the notes after them.", "structure": {"cell": {"a": 9.838, "b": 8.684, "c": 9.923, "beta": 105.18}, "sites": [["Al", "4e", 0.0183, 0.0926, 0.3222], ["H", "4e", 0.1726, 0.7171, 0.5818], ["H", "4e", 0.295, 0.1112, 0.9843], ["H", "4e", 0.3737, 0.5062, 0.2532], ["H", "4e", 0.3769, 0.0089, 0.2564], ["H", "4e", 0.4568, 0.6167, 0.5275], ["C", "4e", 0.3206, 0.1951, 0.6247], ["C", "4e", 0.3674, 0.1968, 0.0428], ["C", "4e", 0.4123, 0.0814, 0.6948], ["C", "4e", 0.3999, 0.6912, 0.8885], ["C", "4e", 0.4482, 0.5795, 0.8112], ["C", "4e", 0.4936, 0.6992, 0.4635], ["P", "4e", 0.1399, 0.2016, 0.6283], ["P", "4e", 0.2181, 0.7007, 0.8873], ["O", "4e", 0.0516, 0.2069, 0.4769], ["O", "4e", 0.1095, 0.0605, 0.7072], ["O", "4e", 0.1151, 0.1496, 0.2009], ["O", "4e", 0.1365, 0.7282, 0.2494], ["O", "4e", 0.1636, 0.5434, 0.9115], ["O", "4e", 0.2176, 0.684, 0.5092]], "relaxed_in": "r²SCAN+rVV10", "starting_structure": "a measured one from the Crystallography Open Database"}, "values": {"sites": {"Al": {"Vzz_1e21_V_per_m2": -1.0, "asymmetry": 0.39, "Vzz_axis": "at 35° to its shortest bond (to O)", "isotope": "27Al", "quadrupole_coupling_size_MHz": 3.56, "highest_NQR_line_MHz": 1.04}, "H1": {"Vzz_1e21_V_per_m2": 3.46, "asymmetry": 0.11, "isotope": "2H", "quadrupole_coupling_size_MHz": 0.239, "highest_NQR_line_MHz": 0.186}, "H2": {"Vzz_1e21_V_per_m2": 2.76, "asymmetry": 0.08, "isotope": "2H", "quadrupole_coupling_size_MHz": 0.191, "highest_NQR_line_MHz": 0.147}, "H3": {"Vzz_1e21_V_per_m2": 2.85, "asymmetry": 0.05, "isotope": "2H", "quadrupole_coupling_size_MHz": 0.197, "highest_NQR_line_MHz": 0.15}, "H4": {"Vzz_1e21_V_per_m2": 2.81, "asymmetry": 0.07, "isotope": "2H", "quadrupole_coupling_size_MHz": 0.194, "highest_NQR_line_MHz": 0.149}, "H5": {"Vzz_1e21_V_per_m2": 2.87, "asymmetry": 0.05, "isotope": "2H", "quadrupole_coupling_size_MHz": 0.198, "highest_NQR_line_MHz": 0.151}, "C1": {"Vzz_1e21_V_per_m2": 2.57, "asymmetry": 0.27}, "C2": {"Vzz_1e21_V_per_m2": 3.09, "asymmetry": 0.08}, "C3": {"Vzz_1e21_V_per_m2": 3.13, "asymmetry": 0.09}, "C4": {"Vzz_1e21_V_per_m2": 2.44, "asymmetry": 0.33}, "C5": {"Vzz_1e21_V_per_m2": 3.21, "asymmetry": 0.09}, "C6": {"Vzz_1e21_V_per_m2": 3.22, "asymmetry": 0.13}, "P1": {"Vzz_1e21_V_per_m2": -2.84, "asymmetry": 0.34}, "P2": {"Vzz_1e21_V_per_m2": -3.42, "asymmetry": 0.94}, "O1": {"Vzz_1e21_V_per_m2": 9.63, "asymmetry": 0.09, "isotope": "17O", "quadrupole_coupling_size_MHz": 5.96, "highest_NQR_line_MHz": 1.78}, "O2": {"Vzz_1e21_V_per_m2": 9.73, "asymmetry": 0.25, "isotope": "17O", "quadrupole_coupling_size_MHz": 6.02, "highest_NQR_line_MHz": 1.79}, "O3": {"Vzz_1e21_V_per_m2": 9.8, "asymmetry": 0.16, "isotope": "17O", "quadrupole_coupling_size_MHz": 6.06, "highest_NQR_line_MHz": 1.81}, "O4": {"Vzz_1e21_V_per_m2": 9.22, "asymmetry": 0.44, "isotope": "17O", "quadrupole_coupling_size_MHz": 5.71, "highest_NQR_line_MHz": 1.65}, "O5": {"Vzz_1e21_V_per_m2": 9.46, "asymmetry": 0.12, "isotope": "17O", "quadrupole_coupling_size_MHz": 5.86, "highest_NQR_line_MHz": 1.75}, "O6": {"Vzz_1e21_V_per_m2": 13.0, "asymmetry": 0.7, "isotope": "17O", "quadrupole_coupling_size_MHz": 8.03, "highest_NQR_line_MHz": 2.23}}}, "ground_state": {"method": "r²SCAN+rVV10", "program": "dft", "energy_above_hull_meV_per_atom": 106, "magnetic_order": "none"}, "notes_on_the_results": {"notes": ["By Löwdin's projections, Al's p orbital along the axis of Vzz holds 0.39 electrons, and the two across it 0.39 each on average. These counts move charge from anions to cations, so they compare only between sites with like neighbours, and to about 0.03 electron. In our tests an imbalance of under 0.2 electron followed the gradient poorly.", "Where the asymmetry is near 1, Vzz's sign and axis say little."]}, "run_times": {"this_property": ["r²SCAN+rVV10 single point with electric field gradients (80 atoms, 54 k-points): 40 s on 16 vCPUs (AMD EPYC).", "r²SCAN+rVV10 single point (80 atoms, 54 k-points): 67 s on 16 vCPUs (AMD EPYC).", "Together these used 29 vCPU-minutes."]}}